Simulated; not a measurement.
{"formula": "Tc(HF2)F4", "space_group": "P-1", "property": "electric field gradients and quadrupole couplings", "method": {"name": "r²SCAN+rVV10", "program": "dft", "known_error": "In our tests on 74 crystals, none a known magnet or with a U, 83 quadrupole couplings lay typically 10% from the measured ones, but small ones can be far off, and in four salts with nearly degenerate d orbitals Fe's Mössbauer splittings were mostly 1.6 to 3 times too large."}, "notes": ["The gradients are for atoms at rest. Vzz is the tensor's principal value of largest size. A coupling is the size of eQVzz/h, for the isotope's tabulated quadrupole moment Q (Stone, IAEA, INDC(NDS)-0833, 2021). A site's number counts its element's sites in the structure's order.", "The gradients are those of the magnetic state, whose order, uneven filling of the orbitals or slight distortion can give a site a gradient or an asymmetry that the structure's symmetry forbids. Where it makes a site's atoms differ, the largest is given. An NQR line leaves out the hyperfine field of that order, which would split it.", "Our tests had no ²H.", "The remaining notes are on the crystal's structure and ground state.", "Without a U, the gap in r²SCAN+rVV10 of a compound with moments on an open d shell can be several times too narrow.", "r²SCAN+rVV10 can choose the wrong magnetic order, or give one to a crystal that really has none."], "caution": "Some of these results are doubtful; see the notes after them.", "structure": {"cell": {"a": 4.945, "b": 4.903, "c": 5.052, "alpha": 91.2, "beta": 112.77, "gamma": 119.92}, "sites": [["Tc", "1a", 0, 0, 0], ["H", "1f", 0.5, 0, 0.5], ["F", "2i", 0.1206, 0.376, 0.2286], ["F", "2i", 0.1967, 0.2345, 0.774], ["F", "2i", 0.4536, 0.0658, 0.2782]], "relaxed_in": "r²SCAN+rVV10", "starting_structure": "a calculated one from the Alexandria database"}, "values": {"sites": {"Tc": {"Vzz_1e21_V_per_m2": 0.96, "asymmetry": 0.72, "isotope": "99Tc", "quadrupole_coupling_size_MHz": 2.99, "highest_NQR_line_MHz": 0.477}, "H": {"Vzz_1e21_V_per_m2": 0.98, "asymmetry": 0.23, "Vzz_axis": "towards a neighbouring F", "isotope": "2H", "quadrupole_coupling_size_MHz": 0.068, "highest_NQR_line_MHz": 0.055}, "F1": {"Vzz_1e21_V_per_m2": 7.97, "asymmetry": 0.87}, "F2": {"Vzz_1e21_V_per_m2": 7.7, "asymmetry": 0.73}, "F3": {"Vzz_1e21_V_per_m2": 14.7, "asymmetry": 0.68}}}, "ground_state": {"method": "r²SCAN+rVV10", "program": "dft", "energy_above_hull_meV_per_atom": 0, "magnetic_order": "ferromagnetic", "kind_of_order_is_decided_in_this_method": false}, "notes_on_the_results": {"notes": ["Where the asymmetry is near 1, Vzz's sign and axis say little.", "The remaining notes are on the crystal's structure and ground state.", "The magnetic order is undecided, since the lowest states are too close to rank with confidence.", "The gap depends on the order: in r²SCAN+rVV10 and on the same k-points, another state, with opposed spins and no net moment, has a gap that is 0.14 eV wider."]}, "run_times": {"this_property": ["r²SCAN+rVV10 single point with electric field gradients (8 atoms, 448 k-points, spin-polarised): 20 s on 16 vCPUs (Intel Xeon)."]}}